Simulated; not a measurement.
{"formula": "KSrCoH6", "space_group": "F-43m", "property": "a calculation that gave no result", "of": {"calculation": "the study of a defect", "settings": {"put": "Mn", "on": "Co", "light": true}}, "method": {"name": "the study of a defect, for the crystal as relaxed in r²SCAN", "program": "VASP 6.6.1"}, "notes": ["The remaining notes are on the crystal's structure and ground state.", "The gap in r²SCAN is typically 20 to 30% too narrow, by our tests."], "structure": {"cell": {"a": 7.536}, "sites": [["K", "4a", 0, 0, 0], ["Sr", "4b", 0.5, 0.5, 0.5], ["Co", "4c", 0.25, 0.25, 0.25], ["H", "24g", 0.0448, 0.25, 0.25]], "relaxed_in": "r²SCAN", "starting_structure": "a calculated one, made by putting other elements into a structure from the Materials Project or the Crystallography Open Database and relaxing it with the learned potential PET-OMat"}, "ground_state": {"method": "r²SCAN", "program": "our DFT code", "energy_above_hull_meV_per_atom": 0, "magnetic_order": "none"}, "notes_on_the_results": {"notes": ["Its levels aren't settled, since at a charge of +4 and +2 a run didn't finish or didn't settle."]}, "run_times": {"this_calculation": ["Our DFT code, r²SCAN single point (9 atoms, 5×5×5 k-mesh): 6 s on 4 vCPUs (Intel Xeon).", "Our DFT code, HSE06 single point with band energies (9 atoms, 5×5×5 k-mesh, bands at 2 k-points): 15 s on 16 vCPUs (Intel Xeon).", "Our DFT code, r²SCAN single point with band energies (9 atoms, 6×6×6 k-mesh, bands at 4 k-points): 9 s on 4 vCPUs (Intel Xeon).", "Our DFT code, r²SCAN DFPT Γ-point phonons, permittivity and Born charges with their ground state (9 atoms, 5×5×5 k-mesh, further k-points of its own for the field's response): 47 s on 4 vCPUs (Intel Xeon)."]}}